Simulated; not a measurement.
{"formula": "CsCuUSe3", "space_group": "Cmcm", "property": "surface energy and band edges", "of": {"face": "(0 0 1)", "terminations": ["Se, with U at 0.65 Å beneath it as cut", "CsCuSe, with Se at 2.04 Å beneath it as cut"]}, "method": {"name": "r²SCAN+rVV10 on a slab, with HSE06 for the band edges that are marked so", "program": "dft", "known_error": "We haven't tested such a face's values against measurement."}, "notes": ["The slab was started in the crystal's magnetic order, and no other was tried at the face.", "Its f electrons can settle in other orbitals than the crystal's, which isn't checked directly. In our tests that moved a metal's surface energy by about 0.1 J/m², and made an oxide's far too high.", "The surface stress is rough: in our test on one face of a metal, it went from 0.8 to 1.9 N/m with the mesh and the thickness.", "The moments are sizes, for each element's outermost atoms, however deep those lie. Each is within a sphere whose radius is about 0.4 of its atom's shortest bond, so a change in that bond at the face changes the value by that alone.", "The cut breaks 9.3 Cs–Se (3.64 to 3.84 Å), 3.1 Cu–Se (2.42 Å) and 3.1 U–Se (2.82 Å) bonds per nm², for the two new faces together.", "The slab's two sides differ, so its energy and stress are their means, and any pair of numbers is in the order of the terminations.", "The slab's atoms weren't shaken in DFT, so any distortion that orders the orbitals at the face may have been missed. In our tests with a U on six faces whose ions have a choice of orbitals, shaking lowered two surface energies, by 12 and 23%.", "The slab is bare and stoichiometric. A learned potential (PET-OMat) chose its cut and starting positions, from which r²SCAN+rVV10 relaxed it, with its middle held. A reconstruction may have been missed.", "The remaining notes are on the crystal's structure and ground state.", "A partly filled 5f shell has several states in r²SCAN, and a calculation can end in one that is up to 0.1 eV per atom above the lowest, with another gap and another ranking of the magnetic orders.", "The ground state's moments on uranium are the spins alone, without the orbital moments that spin–orbit coupling brings. The real moments on uranium, and their order, may be quite different, or they may vanish.", "r²SCAN puts the filled 5f levels of uranium too high and the empty ones too low, so the real gap may be much wider than r²SCAN's.", "With spin–orbit coupling a gap in r²SCAN+rVV10 is usually too narrow, so it needn't be nearer the real one than the gap without.", "r²SCAN+rVV10 can choose the wrong magnetic order, or give one to a crystal that really has none."], "caution": "Some of these results are doubtful; see the notes after them.", "values": {"mean_surface_energy_J_per_m2": 0.6, "ionisation_energy_eV": null, "electron_affinity_eV": null, "mean_tensile_surface_stress_averaged_over_directions_N_per_m": 0.0, "outer_atoms_move_out_from_slab_middle_A": [{"Se": 0.1}, {"Cs": -0.24, "Cu": -0.39, "Se": 0.11}], "moment_within_spheres_of_topmost_atoms_μB": [{"U": 1.98}, {"U": 2.04}], "their_moment_within_spheres_in_the_crystal_μB": [{"U": 2.01}, {"U": 2.01}]}, "structure": {"cell": {"a": 4.11, "b": 15.735, "c": 10.737}, "sites": [["Cs", "4c", 0, 0.259, 0.25], ["Cu", "4c", 0, 0.5358, 0.25], ["U", "4a", 0, 0, 0], ["Se", "4c", 0, 0.9456, 0.25], ["Se", "8f", 0, 0.3808, 0.5603]], "relaxed_in": "r²SCAN+rVV10", "starting_structure": "a measured one from the Crystallography Open Database", "slab": {"atoms": 24, "thickness_A": 21.5, "surface_cell": {"a": 4.11, "b": 8.13, "gamma": 75.4}}}, "ground_state": {"method": "r²SCAN+rVV10", "program": "dft", "energy_above_hull_meV_per_atom": 0, "magnetic_order": "ferromagnetic", "kind_of_order_is_decided_in_this_method": false}, "notes_on_the_results": {"notes": ["Those differ slightly, which adds to the error of any difference between the runs, and can by itself fail a check.", "Once relaxed, the slab seems to have an electric field inside, which tilts its levels from one face to the other. So its levels are unreliable, and aren't given as values.", "The slab has no gap. That may be because its faces have states of their own or charge passes between them, but also because its d or f electrons have filled other orbitals than in the crystal, so all its values are doubtful.", "The values leave out spin–orbit coupling, which takes the crystal's gap from 0.44 to 0.31 eV, and can move both band edges.", "Another cut of this face gives 0.6 J/m².", "The remaining notes are on the crystal's structure and ground state.", "The magnetic order is undecided, since the lowest states are too close to rank with confidence."]}, "run_times": {"this_property": ["The learned potential PET-OMat, first guess at the structure, which DFT may not use (12 atoms): 9 s on 4 vCPUs (AMD EPYC).", "The learned potential PET-OMat, screening and relaxations of candidate slabs, 3 runs (at most 96 atoms): from 27 s (1 face) to 5.3 min (14 faces) on 16 vCPUs, summing to 6.4 min.", "r²SCAN+rVV10 relaxation in a fixed cell, 10 runs (spin-polarised, cell with vacuum): from 47 s (36 atoms, 18 k-points, 2 steps) to 4.6 min (48 atoms, 27 k-points, 5 steps) on 16 vCPUs, summing to 20 min.", "r²SCAN+rVV10 single point, 18 runs (spin-polarised): from 15 s (12 atoms, 105 k-points) to 17 min (24 atoms, 98 k-points, cell with vacuum) on 16 vCPUs, summing to 49 min.", "r²SCAN+rVV10 single point with band energies, 3 runs (spin-polarised): from 10 s (12 atoms, 81 k-points, bands at 1 k-point) to 89 s (36 atoms, 21 k-points, bands at 21 k-points, cell with vacuum) on 16 vCPUs (AMD EPYC), summing to 2.9 min.", "r²SCAN+rVV10 single point with band energies (12 atoms, 24 k-points, bands at 1 k-point, spin-polarised): 60 s on 4 vCPUs (Intel Xeon).", "HSE06 single point with band energies, 2 runs (12 atoms, 24 k-points, bands at 2 k-points, spin-polarised): 14 to 23 min each on 16 vCPUs (AMD EPYC).", "PBEsol+U single point, 2 runs (12 atoms, 10 k-points, spin-polarised): 12 s to 3.4 min each on 4 vCPUs (AMD EPYC).", "PBEsol+U search for the lowest filling of the orbitals (12 atoms, 10 k-points, spin-polarised, light settings): 4.6 min on 4 vCPUs (AMD EPYC).", "r²SCAN+rVV10 single point (24 atoms, 8 k-points, spin-polarised, cell with vacuum): 1.8 min on 16 vCPUs (AMD EPYC).", "r²SCAN+rVV10 single point, 3 runs (spin-polarised, cell with vacuum): from 27 min (72 atoms, 4 k-points) to 3.0 h (108 atoms, 24 k-points) on 32 vCPUs (Intel Xeon), summing to 4.2 h.", "HSE06 single point, 2 runs (spin-polarised, cell with vacuum): 94 min (12 atoms, 15 k-points) and 4.5 h (24 atoms, 8 k-points) on 16 vCPUs (AMD EPYC).", "HSE06 single point, unfinished, 2 runs (24 atoms, spin-polarised, cell with vacuum): 5.0 h (8 k-points) and 5.0 h (10 k-points) on 16 vCPUs (AMD EPYC).", "r²SCAN+rVV10 relaxation in a fixed cell, 3 runs (spin-polarised, cell with vacuum): from 42 min (72 atoms, 12 k-points, 3 steps) to 2.3 h (108 atoms, 12 k-points, 5 steps) on 32 vCPUs (Intel Xeon), summing to 4.3 h.", "r²SCAN+rVV10 single point with band energies (108 atoms, 24 k-points, bands at 12 k-points, spin-polarised, cell with vacuum): 3.2 h on 32 vCPUs (Intel Xeon).", "HSE06 single point, with its SCF unconverged, 2 runs (72 atoms, 4 k-points, spin-polarised, cell with vacuum): 98 min to 1.9 h each on 32 vCPUs (Intel Xeon).", "Together these used 778 vCPU-hours.", "These runs were for 5 cuts of its faces together."]}}